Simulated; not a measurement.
{"formula": "Sc4MgSnC2", "space_group": "P-6m2", "property": "optical response and colour of a metal", "method": {"name": "r²SCAN", "program": "dft", "known_error": "In our tests on 21 metals, its reflectance near 633 nm missed the measured one by 4 percentage points in the median, but by 19 to 28 in copper, TiN and AuAl₂, and in an earlier test by 38 in VN."}, "notes": ["The spectrum is that of independent particles, without local fields or spin–orbit coupling. The free electrons' damping isn't calculated, but taken as 0.1 eV. The transitions between bands are smeared by 0.1 eV, and their lifetimes, which would smooth peaks and dips, are left out.", "A reflectance is a flat surface's at normal incidence, and the colour is that of its mirror reflection in daylight. They and ε are means over polarisations. The film is free-standing and has that mean ε, and the sunlight is AM1.5G. The sphere is far smaller than the wavelength, and a value for a range is a mean over photon energy.", "These are the figures of the magnetic order that is given, and can change much with that order. The plasma energy and colour can be far off if the moments are false.", "The lowest plasmon is taken as the first energy at which ε₁ rises through zero with an ε₂ under 2, or under 5 if that zero is sharp. The strongest peak of energy loss can lie far higher. Over 8 eV ε₁ often grazes zero, so the plasmon can be many eV wide, and another zero could have counted. Its energy hasn't been tested against measurement."], "caution": "The crystal's structure or ground state is in some doubt; see the notes after the results.", "structure": {"cell": {"a": 3.351, "c": 15.513}, "sites": [["Sc", "2g", 0, 0, 0.3393], ["Sc", "2h", "1/3", "2/3", 0.1826], ["Mg", "1a", 0, 0, 0], ["Sn", "1d", "1/3", "2/3", 0.5], ["C", "2i", "2/3", "1/3", 0.2609]], "relaxed_in": "r²SCAN", "starting_structure": "a calculated one from the Open Quantum Materials Database"}, "values": {"unscreened_plasma_energy_of_free_electrons_eV": 3.12, "least_unscreened_plasma_energy_over_polarisations_eV": 0.49, "polarisation_of_plasmon_and_onset": "across c", "lowest_plasmon_eV": 12.97, "interband_onset_eV": null, "reflectance_percent": {"450 nm": 39, "550 nm": 49, "633 nm": 52, "650 nm": 52}, "permittivity_at_633_nm": {"ε1": -1.3, "ε2": 13}, "interband_ε2": {"0.5 eV": 54, "0.75 eV": 46, "1 eV": 24, "1.25 eV": 20, "1.5 eV": 16, "2 eV": 13, "3 eV": 8.4, "5 eV": 5.9}, "plasmonic_quality_−ε1/ε2_at_633_nm": 0.1, "colour_CIELAB": {"L*": 75, "a*": 1, "b*": 11, "C*": 11}, "sunlight_absorbed_by_an_opaque_piece_percent": 47, "daylight_through_a_10_nm_film_percent": 38, "width_of_hyperbolic_range_eV": 0.0, "absorption_of_a_small_sphere_in_water_um2_per_um3": {"400 to 700 nm": 22, "700 to 1350 nm": 6.2}, "mean_interband_ε2_from_800_to_2500_nm": 31}, "ground_state": {"method": "r²SCAN", "program": "dft", "energy_above_hull_meV_per_atom": 98, "magnetic_order": "antiferromagnetic"}, "notes_on_the_results": {"notes": ["The free electrons' plasma energy is 3.12 eV (3.8 across c and 0.5 along c). The plasmon is given for light polarised across c, where the crystal conducts best. That polarisation's ε₁ first rises through zero at 2.78 eV, but with an ε₂ of 8.2 that is too damped to count as a plasmon. The lowest zero that is sharp, or has little loss, is the plasmon at 12.97 eV.", "Up to 8 eV, the mean ε₂ of the transitions between bands has local peaks of 55 at 0.6 eV, 10 at 3.8 eV and 7.6 at 5.5 eV. For light polarised across c, the ε₂ of the transitions between bands is already over 1 at 0.3 eV, the lowest energy that is looked at, so no onset is given. A clear window, in which it stays under 1 just above the plasmon, is looked for only where the plasmon lies under 5 eV.", "At 633 nm, by axis, ε is −6.5 + 14i across c and 9.0 + 11i along c. Depending on the polarisation, it reflects 59% across c and 39% along c, a contrast of 20 points.", "The absorption of a small sphere of it in water has no strong, clear peak between 0.5 and 5 eV, but rises to 81 μm² per μm³ by 5 eV. The sphere's plasmon needs ε₁ near −3.5 and a small ε₂.", "From 0.3 eV, the lowest energy that is looked at, to 2.77 eV, ε₁ is negative for one polarisation and positive for another, and that is the widest of several such stretches. But to count as hyperbolic it has to be larger in size than ε₂ in both, and no such range is 0.05 eV wide. Within that stretch it comes nearest at 0.30 eV, where ε is −76 + 86i across c and 40 + 18i along c.", "The remaining notes are on the crystal's structure and ground state.", "Only some starts reach its moments, and DFT often gives such a metal moments that the real one lacks, so this one's may not be real."]}, "run_times": {"this_property": ["r²SCAN single point with independent-particle optics (8 atoms, 900 k-points, 104 bands, k·p interpolation between the k-points, spin-polarised): 2.1 min on 16 vCPUs (Intel Xeon)."]}}